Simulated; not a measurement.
{"formula": "NaMgMn2O4", "space_group": "P-1", "property": "electric field gradients and quadrupole couplings", "method": {"name": "r²SCAN+U (U = 1.7 eV on Mn)", "program": "dft", "known_error": "In our tests on 74 crystals, none a known magnet or with a U, 83 quadrupole couplings lay typically 10% from the measured ones, but small ones can be far off, and in four salts with nearly degenerate d orbitals Fe's Mössbauer splittings were mostly 1.6 to 3 times too large."}, "notes": ["The gradients are for atoms at rest. Vzz is the tensor's principal value of largest size. A coupling is the size of eQVzz/h, for the isotope's tabulated quadrupole moment Q (Stone, IAEA, INDC(NDS)-0833, 2021). A site's number counts its element's sites in the structure's order.", "The gradients are those of the magnetic state, whose order, uneven filling of the orbitals or slight distortion can give a site a gradient or an asymmetry that the structure's symmetry forbids. Where it makes a site's atoms differ, the largest is given. An NQR line leaves out the hyperfine field of that order, which would split it.", "The remaining notes are on the crystal's structure and ground state.", "In our tests on oxides of divalent Mn or Ni, the gap in r²SCAN with a U was mostly too narrow, by up to 1.8 eV.", "r²SCAN+U can choose the wrong magnetic order, or give one to a crystal that really has none."], "caution": "Some of these results are doubtful; see the notes after them.", "values": {"sites": {"Na": {"Vzz_1e21_V_per_m2": -0.71, "asymmetry": 0.63, "Vzz_axis": "at 68° to its shortest bond (to O)", "isotope": "23Na", "quadrupole_coupling_size_MHz": 1.78, "highest_NQR_line_MHz": 0.949}, "Mg": {"Vzz_1e21_V_per_m2": 1.33, "asymmetry": 0.83, "isotope": "25Mg", "quadrupole_coupling_size_MHz": 6.39, "highest_NQR_line_MHz": 1.74}, "Mn1": {"Vzz_1e21_V_per_m2": 4.69, "asymmetry": 0.93, "isotope": "55Mn", "quadrupole_coupling_size_MHz": 37.4, "highest_NQR_line_MHz": 10.0}, "Mn2": {"Vzz_1e21_V_per_m2": -1.59, "asymmetry": 0.57, "isotope": "55Mn", "quadrupole_coupling_size_MHz": 12.7, "highest_NQR_line_MHz": 3.61}, "O1": {"Vzz_1e21_V_per_m2": 1.92, "asymmetry": 0.59, "isotope": "17O", "quadrupole_coupling_size_MHz": 1.19, "highest_NQR_line_MHz": 0.336}, "O2": {"Vzz_1e21_V_per_m2": 3.1, "asymmetry": 0.44, "isotope": "17O", "quadrupole_coupling_size_MHz": 1.92, "highest_NQR_line_MHz": 0.557}}}, "structure": {"cell": {"a": 3.097, "b": 5.25, "c": 5.348, "alpha": 107.21, "beta": 92.16, "gamma": 92.4}, "sites": [["Na", "1a", 0, 0, 0], ["Mg", "1f", 0.5, 0, 0.5], ["Mn", "1e", 0.5, 0.5, 0], ["Mn", "1g", 0, 0.5, 0.5], ["O", "2i", 0.0034, 0.2569, 0.7199], ["O", "2i", 0.4553, 0.7301, 0.7219]], "relaxed_in": "r²SCAN+U (U = 1.7 eV on Mn)", "starting_structure": "a calculated one from the Materials Project"}, "ground_state": {"method": "r²SCAN+U", "program": "dft", "energy_above_hull_meV_per_atom": 33, "magnetic_order": "antiferromagnetic"}, "notes_on_the_results": {"notes": ["Where the asymmetry is near 1, Vzz's sign and axis say little.", "The remaining notes are on the crystal's structure and ground state.", "The electrons with a U may settle in several states, and this is the lowest that a search found in this cell."]}, "run_times": {"this_property": ["r²SCAN+U single point with electric field gradients (16 atoms, 252 k-points, spin-polarised): 30 s on 16 vCPUs (Intel Xeon)."]}}